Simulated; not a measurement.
{"formula": "ZnAs", "space_group": "Pbca", "property": "doping limits", "method": {"name": "r²SCAN supercells of the charged native defects, at one k-point, corrected for their size, and set against HSE06's band edges", "program": "VASP 6.6.1, with our DFT code for the band edges and the permittivity, and pydefect 0.10.1 for the correction", "known_error": "Where two crystals' limits differed by 0.75 eV or more, the one with the lower value had reached the higher measured carrier density in 26 of 26 p-type pairs, mostly against three oxides, and 36 of 47 n-type ones, and in wide gaps the limits can be too hopeful by 0.7 eV or more."}, "notes": ["A limit is the Fermi level at which the first of these native defects costs nothing, and says nothing of whether a dopant dissolves or is shallow."], "values": {"host_band_gap_eV": 0.9, "p_type_limit_above_valence_band_eV": -0.78, "n_type_limit_below_conduction_band_eV": 0.21, "growth_for_these_limits": "the only one that competing phases leave"}, "structure": {"cell": {"a": 5.676, "b": 7.24, "c": 7.563}, "sites": [["Zn", "8c", 0.0361, 0.1149, 0.1333], ["As", "8c", 0.1367, 0.5738, 0.8991]], "relaxed_in": "r²SCAN", "starting_structure": "a measured one from the Crystallography Open Database"}, "ground_state": {"method": "r²SCAN", "program": "our DFT code", "energy_above_hull_meV_per_atom": 23, "magnetic_order": "none"}, "notes_on_the_results": {"notes": ["The limits are from vacancies of Zn and As; the vacancy of a whole As₂ group; interstitial Zn and As; the antisites Zn on As and As on Zn. Net charges are in brackets, with any spin. The elements' usual charges are no guide here, so each is taken with its electrons paired at growing charges of both signs, up to one that is too great for it, and beyond 4 only as far as its ions' full charges lead. Unpaired electrons are tried where one of those states has a level for them. A listed state needn't be the defect's stable one anywhere in the gap, and at a high charge may include carriers that the host traps beside it. A defect that rebuilds its bonds in a way that wasn't calculated may cost less, which would make a limit too hopeful. No group was calculated as an interstitial. The supercell has 64 atoms, and its images lie 11.4 Å apart. There, at one mean-value k-point, away from Γ, VASP relaxed 92 defect structures with PBEsol, and then, with r²SCAN, each defect's best at each charge that it held. A relaxation stops, often at its first step in the second functional, once it is predicted to gain under 4 meV more in the first or 8 meV in the second, and that gain is counted. One that runs out of steps may have up to 50 meV left. The size correction (after Kumagai and Oba) uses a static permittivity of 21 to 25 by axis.", "Aligned by the mean electrostatic potential, HSE06's valence-band top lies 0.16 eV below r²SCAN's, and its conduction-band bottom 0.13 eV above r²SCAN's, whose gap is 0.61 eV with the supercell's settings. The chemical potentials are bounded by the crystal's competing phases, calculated in our DFT code with r²SCAN at 0 K. Any lower form of its own formula is ignored. These energies put the crystal 23 meV per atom above its competing phases of other formulas, which is within the functional's error, so it is taken as level with them, which narrows the chemical potentials' range or fixes them.", "p-type limit: −0.78 eV, counted from the valence-band top into the gap, and so inside the band. Only with the Fermi level there would interstitial Zn (2+) cost nothing. This is with chemical potentials, counted from the elements at 0 K, of −0.22 eV for Zn and −0.23 eV for As, in equilibrium with solid Zn₃As₂ from the Materials Project and solid ZnAs₂ from the Materials Project.", "In that growth, with the Fermi level at the valence-band top, the formation energies, in the order in which the donors would pin it, are 1.56 eV for interstitial Zn (2+), 2.46 eV for As on Zn (3+), 2.58 eV for Zn on As (3+), 3.50 eV for the As₂ vacancy (4+), 2.10 eV for As on Zn (2+, spin 1/2), 3.21 eV for interstitial As (3+), 2.48 eV for Zn on As (2+, spin 1/2), 3.81 eV for the As₂ vacancy (3+, spin 1/2), 2.99 eV for interstitial As (2+, spin 1/2), 1.67 eV for the As vacancy (+), 3.62 eV for the As₂ vacancy (2+), 1.92 eV for As on Zn (+), 1.93 eV for Zn on As (+) and 2.75 eV for interstitial As (+). Where a defect costs more at a greater charge, by these energies it never takes that charge with the Fermi level in the gap. Interstitial Zn (2+) has 4 As at 2.47 to 2.65 Å and 4 Zn at 2.48 to 2.93 Å.", "n-type limit: 0.21 eV, counted from the conduction-band bottom into the gap. With the Fermi level there, the Zn vacancy (2−) costs nothing. By HSE06's edges that is too near the edge to tell whether n-type doping is hindered. This is in the same growth.", "In that growth, with the Fermi level at the conduction-band bottom, the formation energies, in the order in which the acceptors would pin it, are −0.41 eV for the Zn vacancy (2−), 0.37 eV for the As vacancy (3−), 0.99 eV for Zn on As (3−), 1.89 eV for the As₂ vacancy (4−), 0.98 eV for the As vacancy (2−, spin 1/2), 1.08 eV for Zn on As (2−, spin 1/2), 2.10 eV for the As₂ vacancy (3−, spin 1/2), 1.42 eV for Zn on As (−), 1.70 eV for As on Zn (−), 3.65 eV for the As₂ vacancy (2−), 1.93 eV for the As vacancy (−), 2.36 eV for interstitial As (−) and 4.06 eV for the As₂ vacancy (−, spin 1/2). Around the Zn vacancy (2−), its 4 nearest As (at first 2.47 to 2.66 Å away) move by under 0.05 Å on average, and its nearest Zn (at first 2.65 Å away) moves about 0.45 Å inwards.", "The Zn vacancy (2+), the Zn vacancy (+), the As vacancy (3+), the As vacancy (2+), the As₂ vacancy (6+), the As₂ vacancy (5+), interstitial Zn (4+), interstitial Zn (3+), Zn on As (5+) and Zn on As (4+) are left out, since each doesn't hold that charge here, and takes electrons from the valence band or from distant atoms. The Zn vacancy (4−), the Zn vacancy (3−), interstitial Zn (2−), interstitial Zn (−), interstitial As (3−), interstitial As (2−), As on Zn (3−) and As on Zn (2−) are left out, since each doesn't hold that charge here, and gives electrons to the conduction band or to distant atoms. Whether a defect holds a charge was tested only in PBEsol or r²SCAN, so a state that is left out might be held with the Fermi level between r²SCAN's band edge and HSE06's. The p-type limit lies beyond r²SCAN's own band edge, so such a state could pin the Fermi level sooner. A hole or an electron in a wide orbital that is made of a band's own states is taken to move with that band's edge from r²SCAN to HSE06. The formation energies above include that change, which is 0.16 eV for interstitial As (2+, spin 1/2), 0.16 eV for Zn on As (2+, spin 1/2), 0.31 eV for As on Zn (3+), 0.16 eV for As on Zn (2+, spin 1/2) and 0.16 eV for the As vacancy (2−, spin 1/2). Far inside a band, a charge state that wasn't calculated can form first. So may one that the defect doesn't hold at the band's edge. Such a limit can therefore be too hopeful, by up to about 1 eV.", "The remaining notes are on the crystal's structure and ground state.", "At its size, the gap in r²SCAN is typically 20 to 40% too narrow, by our tests, and can be under half the real one."]}, "run_times": {"this_property": ["Our DFT code, r²SCAN single point (16 atoms, 36 k-points): 6 s on 4 vCPUs (Intel Xeon 6975P-C).", "Our DFT code, HSE06 single point with band energies (16 atoms, 54 k-points, bands at 7 k-points): 4.7 min on 16 vCPUs (AMD EPYC).", "Our DFT code, r²SCAN single point with band energies (16 atoms, 64 k-points, bands at 4 k-points): 10 s on 4 vCPUs (Intel Xeon 6975P-C).", "Our DFT code, r²SCAN DFPT Γ-point phonons, permittivity and Born charges with their ground state (16 atoms, 72 k-points, 336-point k-mesh for the density and further k-points of its own for the field's response): 9 s on one H100 GPU.", "pydefect, finite-size charge corrections, 123 runs: 1 to 3 s each on 4 vCPUs (AMD EPYC), summing to 4.4 min.", "Its runs, timed or not, include those on the perfect crystal, and any on an element, but not those behind its hull of competing phases."]}}